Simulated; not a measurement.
{"formula": "VMnFeGa", "space_group": "F-43m", "property": "magnetic moments under pressure", "method": {"name": "r²SCAN, from cells of slightly less and more volume with the shape and atoms relaxed, at 0 K", "program": "dft", "known_error": "In our tests of r²SCAN on three strongly magnetic metals, the net moment's fall with pressure was within 12% of the measured one in two of them, but three times too small in YFe₂, and in 29 crystals whose d ln m/d ln V was 1 or more, another meta-GGA found no magnetic order in half, and typically differed by a factor of two in the rest."}, "notes": ["r²SCAN can give V, Cr or Mn moments that are too large, or that the real metal lacks, and may then make it far too soft. In one test, on ten metals in which a third or more of the atoms were of those elements and had at least 1 μB, three bulk moduli were 24 to 43% below the measured ones, and the rest within 18%.", "The remaining notes are on the crystal's structure and ground state.", "r²SCAN puts the magnetic metals Cr, Fe and Co too low in energy beside many of their compounds, so one that has been made can seem unstable, most of all where that element is among its competing phases.", "r²SCAN can give a metal moments that are too large, or that the real one lacks, and can choose the wrong order."], "values": {"log_moment_slope_with_log_volume": 1.08, "hydrostatic_bulk_modulus_GPa": 121}, "structure": {"cell": {"a": 5.971}, "sites": [["V", "4a", 0, 0, 0], ["Mn", "4c", 0.25, 0.25, 0.25], ["Fe", "4d", 0.75, 0.75, 0.75], ["Ga", "4b", 0.5, 0.5, 0.5]], "relaxed_in": "r²SCAN", "starting_structure": "a calculated one from the Open Quantum Materials Database"}, "ground_state": {"method": "r²SCAN", "program": "dft", "energy_above_hull_meV_per_atom": 49, "magnetic_order": "ferrimagnetic"}, "notes_on_the_results": {"notes": ["With 2% less and more volume (steps of 0.02 in ln V), and the shape and atoms relaxed, in the same magnetic order, the pressure changes by +2.51 and −2.33 GPa, which is a bulk modulus of 121 GPa.", "The integral of the spin density's size, which is 2.10 μB per atom, changes by −2.20% when squeezed and by +2.13% when stretched, so d ln m/d ln V is 1.08. The net moment changes by −0.077 and +0.063 μB per formula unit."]}, "run_times": {"this_property": ["r²SCAN relaxation in a fixed cell, 3 runs (4 atoms, 16×16×16 k-mesh, spin-polarised, 1 step): 8 to 10 s each on 16 vCPUs (AMD EPYC), summing to 27 s."]}}